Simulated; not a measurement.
{"reaction": "[VOCl₂(OH)(H₂O)₂] + e⁻ ⇌ [VOCl₂(OH)(H₂O)]⁻ + H₂O", "what": "Reduction of V(V) with 2 × chloride, at a net charge of 0, to V(IV), with no proton", "ligand": {"name": "chloride", "as_a_neutral_molecule": "HCl", "SMILES_without_its_movable_protons,_and_with_its_donors_numbered": "[Cl-:1]"}, "about": "An equilibrium in water at 25 °C and infinite dilution, of the sort that decides what wet etches, cleans and polishes dissolve and keep in solution. A complex here has one central atom, and is given in its lowest form found, with whatever number of bound waters that has. Ions and ligands are crossed to fill series, so many of these species would really precipitate, polymerise or react further, or form too slowly to be seen, and none of that is considered.", "series": ["Reduction of M(V) with 2 × chloride, at a net charge of 0, to M(IV), with no proton", "Reduction of V(V) with 2 × L, at a net charge of 0, to V(IV), with no proton", "Reduction of V(V) with n × chloride, at a net charge of 0, to V(IV), with no proton", "Reduction of V(V) with 2 × chloride, at a net charge of q, to V(IV), with no proton"], "method": {"solvent": "There are two models of the water, both inside a continuum. The fuller one gives each solute 12 explicit outer waters, beyond any that are bound to its centre. The other has no outer waters. The continuum has no hydrogen bonds, and hydrates small or highly charged ions too weakly, so without outer waters a reaction that neutralises charge is often too favourable by many powers of ten.", "structures": "The learned potential OrbMol-v2, with a cheap continuum and corrections from DFT, searched the number of bound waters, the donors, the protons' places, the shape and the conformation. The lowest forms were then relaxed in B3LYP-D4 by PySCF, in C-PCM water with SMD's radii, with def2-SVP on H to F, def2-TZVP on heavier atoms (less the main groups' f functions), and diffuse functions on N, chalcogens and halogens. They were ranked by their free energy in ωB97M-V, the main method, less 8 kJ/mol for each bound water, which is our estimate of its gain from outer waters. The lowest was given outer waters, as were any close second and any likely form with one or two more bound waters, which may last only among outer ones. The lowest of those was then taken, by that method and the potential's vibrations, or by DFT's own where those were in doubt. It's used in every method. The model with no outer waters uses the form from which that cluster was begun, which needn't be its own lowest. Except under its clusters, a species is described below as it is with no outer waters.", "outer_waters": "The learned potential searched about 250 arrangements of the outer waters on that form, and B3LYP-D4 relaxed the whole of the likeliest cluster in which the solute keeps its protons and ligands. Its vibrations are from one-sided differences of DFT's forces, less the potential's estimate of their anharmonic error. A solute X has the chemical potential of X(H₂O)₁₂, less that of (H₂O)₁₂ at a twelfth of the liquid's concentration. One minimum so stands for the liquid's many arrangements. Bound waters may come off as it relaxes, which leaves more than 12 outer ones, and those further ones are subtracted at water's own chemical potential. The solute's conformation isn't searched again among the waters, so it may keep an inner hydrogen bond that they would really open. A free ligand, or an ion with only water's ligands, usually has the mean of two or three independent searches. Any CCSD(T) value with outer waters is ωB97M-V's, plus what CCSD(T) changes in the reaction without them, in which each proton is for this counted as H₃O⁺ less H₂O. There is none if a species has another form among the waters.", "free_energies": "All methods share the terms for nuclear motion: a rigid rotor with B3LYP-D4's unscaled harmonic vibrations, from differences of its forces, with Grimme's free-rotor entropy for modes under about 100 cm⁻¹. Small imaginary wavenumbers, which waters' nearly free turns often give, count as real. The terms include the spin's multiplicity and the symmetry number, which for a complex and its clusters is that of its donors on the nearest ideal polyhedron, halved if it's chiral and its ligand isn't. A linear complex has the whole molecule's, if that is larger. Other forms, conformers and orbital degeneracy aren't counted. Solutes are at 1 mol/L, and water is the pure liquid.", "stand_ins": "So it searched again, with a closed-shell element standing in for the centre, for the outer waters of [VOCl₂(OH)(H₂O)₂], and for the forms and outer waters of [VOCl₂(OH)(H₂O)]⁻. DFT relaxed both results with the real element, and the second was taken if it was clearly lower or a new form.", "energies": "Final energies are single points by PySCF, in the def2-TZVPD basis with density fitting, in SMD's continuum of water at 25 °C, with SMD18's radii for Br and I and at least 2 Å for each metal. Elements past Kr have def2's scalar-relativistic core potentials, and there is no other relativity, no spin–orbit coupling and no counterpoise correction. The second continuum is C-PCM, with 1.2 times the van der Waals radii (1.32 Å for H, and at least 2.4 Å for metals) and no surface tensions. The values in a vacuum are on the same structures. There most ions with two or more negative charges don't bind their last electrons, which only the basis holds in. Open shells are unrestricted. Several fillings of the centre's open shell were tried where its levels lie close.", "water": "With outer waters, a water molecule's chemical potential is the step from (H₂O)₁₂ to (H₂O)₁₃, by the means of about 16 searches of each. Without them, it's that of one molecule in the continuum, at 55.34 mol/L.", "protons": "With outer waters, the proton's chemical potential is calculated, as the step from (H₂O)₁₂ to H⁺(H₂O)₁₂. Without them it isn't calculated: its hydration free energy is −1112.5 kJ/mol, which Tissandier and colleagues derived from measurements (as given by Kelly, Cramer and Truhlar, J. Phys. Chem. B 111, 408).", "electrons": "The electron is at the standard hydrogen electrode, with H₂ gas at 1 bar calculated in the same method.", "properties": "Charges, spins and Wiberg's bond orders are of ωB97M-V's orbitals in SMD, in intrinsic atomic orbitals that are built on the free atoms' Hartree–Fock orbitals. The frontier levels are that calculation's too, where the lowest empty one is often a diffuse state, and the dipole is about the centre of mass.", "tests": "Of 464 species that were searched again with twice the starts, 13 came out over 14 kJ/mol lower with outer waters, which is 2.5 powers of ten in a constant, and 13 as much higher. The largest fall was 25 kJ/mol. Of 925 searches of outer waters on ions that had several, 1 ended over 25 kJ/mol above their middle one, or the lower of two. Such a stray is left out, but wouldn't be noticed in a complex with a ligand, which nearly always has only one. In 189 reactions with no outer waters, ωB97M-V/def2-QZVPPD was 2.9 kJ/mol from the main method on average (4.2% of their free energies' mean size). In 189 reactions with no outer waters, ωB97M-V by Psi4 was 0.9 kJ/mol from the main method on average (1.3% of their free energies' mean size).", "runs": "The runs below include those on rival forms, whose warnings needn't apply to the forms that are used."}, "results": [{"model": "with 12 outer waters", "equation": "[VOCl₂(OH)(H₂O)₂] + e⁻ ⇌ [VOCl₂(OH)(H₂O)]⁻ + H₂O", "known_error": "Against 76 potentials that were measured, or follow from measured constants, ωB97M-V's values with 12 outer waters were 0.20 V off on average (34% of their mean size), with a mean error of +0.12. The other methods' average misses were: PBE0-D3(BJ) 0.19, r²SCAN-D4 0.31, CCSD(T) 0.08 (on 12). Between like-charged cases that differ only in the ion or the ligand, the 104 changes were off by 35% of their measured mean size, and 96% of the 83 of 0.2 V or more had the right sign. Within one oxidation state, the 46 changes were off by 14% of their measured mean size, and 100% of the 35 of 0.2 V or more had the right sign. The check of ωB97M-V, whose marks were 0.3 V, 50% and 85%, was passed. For the 5 with this case's charges, the mean error was +0.05, with a standard deviation of 0.33. For the 6 with this ligand, the mean error was +0.02, with a standard deviation of 0.19. Too few have this ion to give an error for those.", "scatter": "Independent searches of one solute's outer waters scatter by about 6 kJ/mol, which here is a standard deviation of about 0.08 in the value.", "standard potential against the hydrogen electrode, in V": {"ωB97M-V": 1.17, "PBE0-D3(BJ)": 1.17, "r²SCAN-D4": 0.52}, "agreement": "The 3 methods agree in sign, and span 0.65, or 56% of ωB97M-V's value. They share the structures and the model of the water, whose errors aren't in that spread."}, {"model": "with no outer waters", "equation": "[VOCl₂(OH)(H₂O)₂] + e⁻ ⇌ [VOCl₂(OH)(H₂O)]⁻ + H₂O", "known_error": "Against 76 potentials that were measured, or follow from measured constants, ωB97M-V's values with no outer waters were 0.47 V off on average (83% of their mean size), with a mean error of +0.43. The other methods' average misses were: PBE0-D3(BJ) 0.36, r²SCAN-D4 0.27, LC-ωPBE-D3(BJ) 0.44, CCSD(T) 0.29 (on 12). Between like-charged cases that differ only in the ion or the ligand, the 104 changes were off by 29% of their measured mean size, and 99% of the 83 of 0.2 V or more had the right sign. Within one oxidation state, the 46 changes were off by 18% of their measured mean size, and 100% of the 35 of 0.2 V or more had the right sign. The check of ωB97M-V, whose marks were 0.3 V, 50% and 85%, was missed. For the 5 with this case's charges, the mean error was +0.32, with a standard deviation of 0.23. For the 6 with this ligand, the mean error was +0.51, with a standard deviation of 0.38. Too few have this ion to give an error for those.", "standard potential against the hydrogen electrode, in V": {"ωB97M-V": 1.39, "PBE0-D3(BJ)": 1.11, "r²SCAN-D4": 0.57, "LC-ωPBE-D3(BJ)": 1.28}, "agreement": "The 4 methods agree in sign, and span 0.82, or 59% of ωB97M-V's value. They share the structures and the model of the water, whose errors aren't in that spread.", "in_another_continuum": {"ωB97M-V in C-PCM": 1.39}}], "free_energy's_parts_kJ_per_mol, with H₂ as the reductant": {"ωB97M-V energy in a vacuum": 1231.4, "ωB97M-V SMD solvation": -199.5, "the protons' cited hydration": -1112.5, "B3LYP-D4 nuclear motion, with spin and symmetry": -53.9, "total with no outer waters": -134.5, "ωB97M-V change to the model with outer waters": 21.3, "total with 12 outer waters": -113.2}, "species": [{"species": "[VOCl₂(OH)(H₂O)₂]", "spin": "singlet", "coordination_number": 6, "shape": "distorted octahedral", "opposite_each_other": ["Cl and Cl", "H₂O and O", "H₂O and OH"], "bonds_to_the_centre": [{"donor": "Cl", "B3LYP-D4_lengths_Å": [2.31, 2.312], "ωB97M-V_bond_orders": [0.65, 0.65]}, {"donor": "O", "B3LYP-D4_lengths_Å": [1.565], "ωB97M-V_bond_orders": [2.16]}, {"donor": "OH", "B3LYP-D4_lengths_Å": [1.767], "ωB97M-V_bond_orders": [1.11]}, {"donor": "H₂O", "B3LYP-D4_lengths_Å": [2.154, 2.357], "ωB97M-V_bond_orders": [0.27, 0.14]}], "ωB97M-V_charges_e": {"V": 1.31, "Cl, on average": -0.49, "O": -0.35, "H₂O, on average": 0.13, "OH": -0.23}, "most_positive_proton": {"on": "O", "ωB97M-V_charge_e": 0.435, "B3LYP-D4_bond_length_Å": 0.972}, "ωB97M-V_levels_eV": {"highest filled": -10.65, "lowest empty": -1.47}, "ωB97M-V_dipole_D": 10.08, "ωB97M-V_SMD_solvation_energy_kJ_per_mol": -95.0, "B3LYP-D4_zero_point_energy_kJ_per_mol": 180.6, "symmetry_number": 1, "searched": {"relaxations by the learned potential": 264, "constitutions ranked by DFT": 14, "forms that DFT began to relax": 7}, "other_forms": [{"form": "[VOCl₂(OH)]", "spin": "singlet", "shape": "tetrahedral", "donors": {"Cl": 2, "O": 1, "OH": 1}, "free_energy_above_it_with_no_outer_waters_kJ_per_mol": {"ωB97M-V": -2.2, "PBE0-D3(BJ)": -12.3, "r²SCAN-D4": -2.2, "LC-ωPBE-D3(BJ)": -7.2}}, {"form": "[VOCl₂(OH)(H₂O)]", "spin": "singlet", "shape": "square pyramidal", "donors": {"Cl": 2, "OH": 1, "O": 1, "H₂O": 1}, "free_energy_above_it_with_no_outer_waters_kJ_per_mol": {"ωB97M-V": 8.0, "PBE0-D3(BJ)": 2.4, "r²SCAN-D4": 7.7, "LC-ωPBE-D3(BJ)": 4.4}}], "B3LYP-D4_harmonic_wavenumbers_cm⁻¹": "102 109 124 154 167 177 194 195 228 230 266 274 313 329 357 365 462 520 538 667 702 719 1071 1562 1570 3692 3724 3751 3800 3830", "B3LYP-D4_atoms_Å": "V 0.000 0.000 0.000; Cl 0.388 2.175 0.682; Cl -1.270 -1.740 -0.834; O 1.300 -0.223 -0.843; O -1.089 1.051 -1.532; O 0.465 -0.784 1.513; O -1.997 0.386 1.191; H -0.228 -0.757 2.201; H -2.808 -0.006 0.828; H -1.317 1.977 -1.341; H -2.216 1.314 1.378; H -1.904 0.625 -1.849", "its_clusters_with_outer_waters": [{"hydrogen_bonds_given_to_the_outer_waters": 5, "hydrogen_bonds_taken_from_them": 2, "ωB97M-V_charge_on_them_e": 0.33, "B3LYP-D4_bonds_to_the_centre_Å": {"Cl": [2.356, 2.359], "O": [1.577], "OH": [1.738], "H₂O": [2.125, 2.255]}, "ωB97M-V_chemical_potential_less_that_with_no_outer_waters_kJ_per_mol": -8.2}], "the_first_cluster's_B3LYP-D4_atoms_Å": "V 0.000 0.000 0.000; Cl 0.582 2.235 0.467; Cl -0.936 -1.929 -0.983; O 1.469 -0.572 0.038; O 0.133 0.700 -2.002; O -0.557 -0.335 1.612; O -2.071 0.823 -0.344; H -1.485 -0.053 1.928; H -2.531 0.547 -1.174; H -0.236 1.616 -2.129; H -2.215 1.795 -0.297; H -0.303 0.161 -2.716; O -0.989 3.131 -2.485; H -0.332 3.842 -2.509; H -1.578 3.344 -1.718; O -2.712 3.516 -0.399; H -3.677 3.285 -0.416; H -2.484 3.752 0.528; O -1.733 3.808 2.178; H -0.942 3.308 1.898; H -1.393 4.678 2.437; O -2.861 0.388 2.580; H -3.636 0.311 1.968; H -3.086 -0.154 3.351; O -2.735 3.197 -4.649; H -3.572 2.865 -4.254; H -2.105 3.223 -3.892; O -4.987 0.194 0.833; H -4.768 -0.587 0.269; H -5.811 -0.041 1.286; O -1.176 -0.466 -4.064; H -0.944 -1.352 -4.379; H -1.243 0.115 -4.870; O -1.471 1.280 -6.096; H -1.993 1.987 -5.629; H -2.049 0.962 -6.807; O -5.281 2.628 -0.573; H -5.284 2.438 -1.538; H -5.208 1.751 -0.134; O -3.420 0.042 -2.605; H -3.830 -0.753 -2.207; H -2.678 -0.265 -3.180; O -4.197 -1.906 -0.777; H -3.252 -2.105 -0.628; H -4.649 -2.764 -0.778; O -4.960 2.106 -3.314; H -4.454 1.271 -3.128; H -5.721 1.839 -3.851"}, {"species": "[VOCl₂(OH)(H₂O)]⁻", "spin": "doublet", "spins_tried": ["doublet"], "ωB97M-V_⟨S²⟩": 0.763, "coordination_number": 5, "shape": "distorted trigonal bipyramidal", "opposite_each_other": ["Cl and H₂O"], "bonds_to_the_centre": [{"donor": "Cl", "B3LYP-D4_lengths_Å": [2.354, 2.371], "ωB97M-V_bond_orders": [0.53, 0.54]}, {"donor": "O", "B3LYP-D4_lengths_Å": [1.601], "ωB97M-V_bond_orders": [1.95]}, {"donor": "OH", "B3LYP-D4_lengths_Å": [1.877], "ωB97M-V_bond_orders": [0.68]}, {"donor": "H₂O", "B3LYP-D4_lengths_Å": [2.131], "ωB97M-V_bond_orders": [0.27]}], "ωB97M-V_charges_e": {"V": 1.27, "Cl, on average": -0.63, "H₂O": 0.15, "OH": -0.54, "O": -0.62}, "ωB97M-V_spin_on_the_centre": 1.11, "most_positive_proton": {"on": "O", "ωB97M-V_charge_e": 0.435, "B3LYP-D4_bond_length_Å": 0.973}, "ωB97M-V_levels_eV": {"highest filled": -9.272, "lowest empty": 0.67}, "ωB97M-V_dipole_D": 7.72, "ωB97M-V_SMD_solvation_energy_kJ_per_mol": -263.7, "B3LYP-D4_zero_point_energy_kJ_per_mol": 113.7, "symmetry_number": 0.5, "searched": {"relaxations by the learned potential": 264, "constitutions ranked by DFT": 11, "forms that DFT began to relax": 12}, "other_forms": [{"form": "[VOCl₂(OH)(H₂O)₂]⁻", "spin": "doublet", "shape": "octahedral", "donors": {"Cl": 2, "OH": 1, "H₂O": 2, "O": 1}, "free_energy_above_it_with_no_outer_waters_kJ_per_mol": {"ωB97M-V": 12.4, "PBE0-D3(BJ)": 18.3, "r²SCAN-D4": 13.6, "LC-ωPBE-D3(BJ)": 16.5}}, {"form": "[VOCl₂(OH)]⁻", "spin": "doublet", "shape": "tetrahedral", "donors": {"Cl": 2, "O": 1, "OH": 1}, "free_energy_above_it_with_no_outer_waters_kJ_per_mol": {"ωB97M-V": 17.2, "PBE0-D3(BJ)": 12.1, "r²SCAN-D4": 16.5, "LC-ωPBE-D3(BJ)": 14.4}}], "B3LYP-D4_harmonic_wavenumbers_cm⁻¹": "68 137 155 177 179 220 227 252 279 326 339 385 447 581 627 736 999 1559 3729 3782 3806", "B3LYP-D4_atoms_Å": "V 0.000 0.000 0.000; Cl 1.818 0.383 -1.446; Cl -0.871 -1.685 -1.423; O 1.244 0.984 1.423; O -0.225 -1.161 1.458; O -1.121 1.137 -0.120; H 2.142 1.193 1.116; H 1.344 0.478 2.247; H -0.724 -1.962 1.238", "forms_compared_with_outer_waters": {"about": "Each is from its own search, and as DFT left it. Their free energies are by ωB97M-V and the learned potential's vibrations, and are unsure by about 10 kJ/mol. ", "forms": [{"form": "[VOCl₂(OH)(H₂O)]⁻", "spin": "doublet", "shape": "trigonal bipyramidal", "donors": {"Cl": 2, "H₂O": 1, "OH": 1, "O": 1}, "free_energy_kJ_per_mol": 0}, {"form": "[VOCl₂(OH)(H₂O)₂]⁻", "spin": "doublet", "shape": "octahedral", "donors": {"Cl": 2, "OH": 1, "H₂O": 2, "O": 1}, "free_energy_kJ_per_mol": 5}]}, "its_clusters_with_outer_waters": [{"hydrogen_bonds_given_to_the_outer_waters": 3, "hydrogen_bonds_taken_from_them": 5, "ωB97M-V_charge_on_them_e": -0.08, "B3LYP-D4_bonds_to_the_centre_Å": {"Cl": [2.382, 2.42], "O": [1.592], "OH": [1.902], "H₂O": [2.043]}, "ωB97M-V_chemical_potential_less_that_with_no_outer_waters_kJ_per_mol": -3.1}], "the_first_cluster's_B3LYP-D4_atoms_Å": "V 0.000 0.000 0.000; Cl 1.020 1.218 -1.774; Cl -0.359 -1.837 -1.534; O 1.012 1.304 1.204; O 0.520 -1.274 1.313; O -1.498 0.502 0.201; H 1.758 1.895 0.903; H 1.259 0.956 2.103; H 0.184 -2.190 1.216; O -0.170 -4.036 0.857; H -0.411 -3.721 -0.032; H 0.770 -4.324 0.761; O 2.898 3.608 3.405; H 3.521 4.326 3.589; H 3.010 3.419 2.447; O 3.121 -1.981 0.829; H 3.368 -1.502 0.000; H 2.188 -1.695 1.008; O 2.524 -4.628 0.523; H 2.930 -5.117 1.255; H 2.840 -3.695 0.628; O 3.102 2.873 0.730; H 3.885 2.272 0.579; H 3.078 3.485 -0.020; O 4.295 -0.422 2.690; H 4.936 -0.888 3.248; H 3.945 -1.101 2.053; O 3.768 -0.479 -1.382; H 3.879 -1.027 -2.199; H 2.957 0.044 -1.542; O 3.838 -1.954 -3.694; H 3.841 -2.908 -3.521; H 2.904 -1.742 -3.937; O 1.600 -0.028 3.464; H 1.196 -0.700 2.862; H 2.568 -0.154 3.354; O 1.228 -1.153 -4.201; H 1.291 -0.185 -4.151; H 0.734 -1.392 -3.386; O 5.109 1.108 0.481; H 4.944 0.602 1.308; H 4.771 0.521 -0.232; O -0.266 -1.933 -6.435; H 0.372 -2.292 -7.069; H 0.278 -1.660 -5.662"}], "run_times": ["a search by a learned potential (OrbMol-v2, with a cheap continuum), with single points by B3LYP-D4 in C-PCM water in PySCF, 2 runs (3 to 15 atoms): 18 to 119 s each on 8 vCPUs (AMD EPYC).", "relaxation of the likeliest forms by B3LYP-D4 in C-PCM water, in PySCF, 4 runs (9 to 12 atoms): 68 to 489 s each on 8 vCPUs (AMD EPYC, Intel Xeon).", "a search by a learned potential (OrbMol-v2, with a cheap continuum), with single points and forces by B3LYP-D4 in C-PCM water in PySCF, 2 runs (12 to 18 atoms): 173 to 199 s each on 8 vCPUs (AMD EPYC).", "relaxation of the likeliest forms by B3LYP-D4 in C-PCM water, in PySCF (3 atoms): 17 s on 4 vCPUs (AMD EPYC).", "vibrations by B3LYP-D4 in C-PCM water, in PySCF, 5 runs (2 to 9 atoms): 5 to 219 s each on 4 vCPUs (AMD EPYC, Intel Xeon).", "def2-TZVPD single points in PySCF, in four functionals in SMD water, and in ωB97M-V also in C-PCM and a vacuum, 10 runs (2 to 12 atoms): 5 to 387 s each on 4 vCPUs (AMD EPYC).", "vibrations by B3LYP-D4 in C-PCM water, in PySCF, 3 runs (9 to 12 atoms): 106 to 218 s each on 16 vCPUs (AMD EPYC).", "a search for forms with more bound waters by a learned potential (OrbMol-v2, with a cheap continuum), with single points by B3LYP-D4 in C-PCM water in PySCF (15 atoms): 41 s on 8 vCPUs (Intel Xeon).", "a search of outer waters by a learned potential (OrbMol-v2, with a cheap continuum), 4 runs (42 to 48 atoms): 491 to 1,059 s each on 32 vCPUs (AMD EPYC, Intel Xeon).", "relaxation with outer waters by B3LYP-D4 in C-PCM water, in PySCF, 8 runs (42 to 48 atoms): 575 to 1,419 s each on 16 vCPUs (AMD EPYC, Intel Xeon).", "a search of outer waters by a learned potential (OrbMol-v2, with a cheap continuum), with a closed-shell stand-in for the centre, 4 runs (42 to 48 atoms): 711 to 1,223 s each on 32 vCPUs (AMD EPYC).", "def2-TZVPD single points in PySCF, in three functionals in SMD water, 3 runs (45 to 48 atoms): 1,284 to 1,453 s each on 16 vCPUs (AMD EPYC).", "vibrations with outer waters by B3LYP-D4 in C-PCM water, in PySCF, 4 runs (45 to 48 atoms): 1,751 to 2,150 s each on 32 vCPUs (AMD EPYC, Intel Xeon).", "a search by a learned potential (OrbMol-v2, with a cheap continuum and a closed-shell stand-in for the centre), with single points and forces by B3LYP-D4 in C-PCM water in PySCF (12 atoms): 116 s on 8 vCPUs (AMD EPYC).", "relaxation by B3LYP-D4 in C-PCM water, in PySCF (2 atoms): 17 s on 4 vCPUs (AMD EPYC)."]}